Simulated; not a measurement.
{"formula": "Zn3InAlO6", "space_group": "R3m", "property": "surface energy and band edges", "of": {"face": "(0 1 -1 5)", "terminations": ["2 O, with ZnAl at 0.62 Å beneath it as cut", "2 O, with 2 Zn at 0.63 Å beneath it as cut"]}, "method": {"name": "r²SCAN on a slab", "program": "dft"}, "notes": ["The cut isn't flat, but goes round some atoms.", "The cut breaks 8.5 In–O (2.17 to 2.18 Å), 6.4 Zn–O (1.98 Å) and 2.1 Al–O (1.88 Å) bonds per nm², for the two new faces together.", "The slab's two sides differ, so its energy and stress are their means, and any pair of numbers is in the order of the terminations.", "The slab is bare and stoichiometric. A learned potential (PET-OMat) chose its cut.", "The remaining notes are on the crystal's structure and ground state.", "The gap of an oxide of Zn, Cd, In or tetravalent Sn in r²SCAN is often half the real one."], "caution": "Some of these results are doubtful; see the notes after them.", "structure": {"cell": {"a": 3.249, "c": 41.285}, "sites": [["Zn", "3a", 0, 0, 0], ["Zn", "3a", 0, 0, 0.1222], ["Zn", "3a", 0, 0, 0.5184], ["In", "3a", 0, 0, 0.2592], ["Al", "3a", 0, 0, 0.3944], ["O", "3a", 0, 0, 0.0612], ["O", "3a", 0, 0, 0.1699], ["O", "3a", 0, 0, 0.349], ["O", "3a", 0, 0, 0.44], ["O", "3a", 0, 0, 0.5659], ["O", "3a", 0, 0, 0.9527]], "relaxed_in": "r²SCAN", "starting_structure": "a calculated one, made by putting other elements into a structure from the Materials Project or the Crystallography Open Database and relaxing it with the learned potential PET-OMat", "slab": {"atoms": 66, "thickness_A": 16.0, "surface_cell": {"a": 3.25, "b": 14.63, "gamma": 83.6}}}, "values": {"mean_surface_energy_J_per_m2": null, "ionisation_energy_eV": null, "electron_affinity_eV": null}, "ground_state": {"method": "r²SCAN", "program": "dft", "energy_above_hull_meV_per_atom": 33, "magnetic_order": "none"}, "notes_on_the_results": {"notes": ["As cut, the slab has an electric field inside, from a polar cut or from charge that passes between its sides, and it wasn't relaxed. Another termination of this face needn't have one. Such a field tilts a slab's levels, and makes its energy depend on its thickness. So its figures are unreliable, and none is given as a value."], "on_the_method": {"known_error": "None applies, since it gives no value."}}, "run_times": {"this_property": ["The learned potential PET-OMat, first guess at the structure, which DFT may not use (11 atoms): 17 s on 4 vCPUs (AMD EPYC).", "The learned potential PET-OMat, screening and relaxations of candidate slabs, 5 runs (at most 128 atoms): from 93 s (1 face) to 5.0 min (13 faces) on 16 vCPUs, summing to 15 min.", "r²SCAN single point, 20 runs: from 23 s (77 atoms, 3 k-points, cell with vacuum) to 9.6 min (132 atoms, 36 k-points, cell with vacuum) on 16 vCPUs, summing to 54 min.", "r²SCAN single point, 5 runs: from 11 s (11 atoms, 126 k-points) to 36 s (22 atoms, 72 k-points) on 4 vCPUs (Intel Xeon), summing to 1.9 min.", "r²SCAN relaxation in a fixed cell, 2 runs (6 k-points, cell with vacuum): 51 s (77 atoms, 6 steps) and 2.3 min (121 atoms, 5 steps) on 16 vCPUs (Intel Xeon).", "r²SCAN single point (11 atoms, 120 k-points): 17 s on 4 vCPUs (Intel Xeon 6975P-C).", "r²SCAN single point with band energies (121 atoms, 8 k-points, bands at 22 k-points, cell with vacuum): 1.7 min on 16 vCPUs (AMD EPYC).", "r²SCAN single point with band energies, 2 runs (11 atoms, bands at 1 k-point): 4 s (100 k-points) and 14 s (64 k-points) on 4 vCPUs (Intel Xeon).", "HSE06 single point with band energies (11 atoms, 100 k-points, bands at 1 k-point): 15 s on 16 vCPUs (AMD EPYC).", "HSE06 single point (77 atoms, 3 k-points, cell with vacuum): 86 s on 16 vCPUs (Intel Xeon).", "Together these used 20 vCPU-hours.", "These runs were for 7 cuts of its faces together."]}}